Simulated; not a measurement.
{"formula": "BaZnAl", "space_group": "Cmcm", "property": "Bader charges", "method": {"name": "r²SCAN+rVV10, with Bader's analysis of the density", "program": "our DFT code", "known_error": "In our tests on over 100 crystals, our DFT code's and VASP's mean charges of an element differed by 0.01 e in the median, and by about 0.3 e at most, in perchlorates, where our DFT code's match a calculation with all the electrons."}, "notes": ["A Bader charge is not an oxidation state: in a salt it's usually smaller, and in an alloy it also counts how the atoms share the space.", "Our own script averages the atoms' charges, and gives any maximum of the density on a bond between two like atoms of a non-metal or metalloid to those atoms.", "Electrons between the atoms, as in an electride, count as an atom's unless the density has a maximum there."], "structure": {"cell": {"a": 4.279, "b": 20.033, "c": 4.297}, "sites": [["Ba", "4c", 0, 0.1043, 0.25], ["Zn", "4c", 0, 0.3232, 0.25], ["Al", "4c", 0, 0.7501, 0.25]], "relaxed_in": "r²SCAN+rVV10", "starting_structure": "a calculated one from the Alexandria database"}, "values": {"mean_charges_e": {"Ba": 1.02, "Zn": -1.63, "Al": 0.6}, "mean_basin_volumes_Å3": {"Ba": 39.4, "Zn": 36.6, "Al": 16.1}}, "ground_state": {"method": "r²SCAN+rVV10", "program": "our DFT code", "energy_above_hull_meV_per_atom": 52, "magnetic_order": "none"}, "run_times": {"this_property": ["Our DFT code, r²SCAN+rVV10 single point with Bader charges (6 atoms, 560 k-points): 25 s on 4 vCPUs (AMD EPYC)."]}}